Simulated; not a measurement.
{"formula": "C18H12Dy2O14", "space_group": "P-1", "property": "surface energy and band edges", "of": {"face": "(0 1 0)", "terminations": ["H, with half a plane of H at 0.54 Å, O (out of C2O) at 0.80 Å and Dy at 2.73 Å beneath it as cut", "H, with O at 0.15 Å, H at 0.39 Å, 2 H at 0.55 Å, C2O at 0.78 Å, CO at 0.92 Å, C at 1.09 Å, C at 1.25 Å, CO at 1.42 Å, 2 C (out of C2O) at 1.57 Å, half a plane of H at 1.78 Å, H at 1.95 Å, O at 2.19 Å and Dy at 2.73 Å beneath it as cut"]}, "method": {"name": "r²SCAN+rVV10 on a slab", "program": "our DFT code"}, "notes": ["The cut isn't flat, but goes round some atoms.", "The cut breaks 4.4 Dy–O (2.36 to 2.58 Å) bonds per nm², besides 4.4 H···O (1.71 Å) hydrogen bonds, for the two new faces together.", "The slab's two sides differ, so its energy and stress are their means, and any pair of numbers is in the order of the terminations.", "The slab is bare and stoichiometric. A learned potential (PET-OMat) chose its cut.", "The remaining notes are on the crystal's structure and ground state.", "Dy is calculated as trivalent, with its 4f electrons held in the core, so their moment and levels are left out. Its PAW file is pslibrary's, regenerated with an added f projector that was set by agreement with VASP.", "The gap in r²SCAN+rVV10 is usually too narrow, but the 4f levels that are left out, above all Pr's and Tb's, can really lie inside a wide gap, and make the real one narrower still."], "caution": "Some of these results are doubtful; see the notes after them.", "structure": {"cell": {"a": 7.028, "b": 7.487, "c": 10.1, "alpha": 75.06, "beta": 72.07, "gamma": 87.9}, "sites": [["Dy", "2i", 0.1862, 0.2844, 0.487], ["H", "2i", 0.2243, 0.4154, 0.1509], ["H", "2i", 0.1895, 0.8028, 0.0857], ["H", "2i", 0.3384, 0.3924, 0.8994], ["H", "2i", 0.2774, 0.6619, 0.3271], ["H", "2i", 0.4387, 0.8069, 0.8494], ["H", "2i", 0.4922, 0.5869, 0.3286], ["C", "2i", 0.0651, 0.4893, 0.8575], ["C", "2i", 0.126, 0.4508, 0.0851], ["C", "2i", 0.1296, 0.464, 0.7095], ["C", "2i", 0.1905, 0.4395, 0.9436], ["C", "2i", 0.2124, 0.9886, 0.2761], ["C", "2i", 0.3264, 0.8879, 0.0478], ["C", "2i", 0.3602, 0.9971, 0.1322], ["C", "2i", 0.419, 0.9286, 0.5569], ["C", "2i", 0.4655, 0.89, 0.916], ["O", "2i", 0.0354, 0.5326, 0.6205], ["O", "2i", 0.1142, 0.8358, 0.3437], ["O", "2i", 0.1961, 0.1278, 0.3246], ["O", "2i", 0.25, 0.9878, 0.6053], ["O", "2i", 0.2719, 0.3587, 0.675], ["O", "2i", 0.3578, 0.5517, 0.3309], ["O", "2i", 0.4722, 0.7655, 0.5908]], "relaxed_in": "r²SCAN+rVV10", "starting_structure": "a measured one from the Crystallography Open Database", "slab": {"atoms": 138, "thickness_A": 21.7, "surface_cell": {"a": 7.03, "b": 10.1, "gamma": 107.9}}}, "values": {"mean_surface_energy_J_per_m2": null, "ionisation_energy_eV": null, "electron_affinity_eV": null}, "ground_state": {"method": "r²SCAN+rVV10", "program": "our DFT code", "energy_above_hull_meV_per_atom": 135, "magnetic_order_without_4f_moments": "none"}, "notes_on_the_results": {"notes": ["As cut, the slab seems to have an electric field inside, from a polar cut or from charge that passes between its sides, and it wasn't relaxed. Another termination of this face needn't have one. Such a field tilts a slab's levels, and makes its energy depend on its thickness. So its figures are unreliable, and none is given as a value."], "on_the_method": {"known_error": "None applies, since it gives no value."}}, "run_times": {"this_property": ["The learned potential PET-OMat, first guess at the structure, which DFT may not use (46 atoms): 18 s on 4 vCPUs (Intel Xeon).", "The learned potential PET-OMat, screening and relaxations of candidate slabs, 8 runs: from 9 s (at most 128 atoms) to 21 min (at most 200 atoms, 8 faces) on 16 vCPUs, summing to 58 min.", "Our DFT code, r²SCAN+rVV10 relaxation in a fixed cell, 2 runs (4 k-points, cell with vacuum, 11 steps): 1.9 min (138 atoms) and 4.0 min (230 atoms) on 16 vCPUs (Intel Xeon).", "Our DFT code, r²SCAN+rVV10 single point, 20 runs: from 6 s (46 atoms, 24 k-points) to 32 min (276 atoms, 24 k-points, cell with vacuum) on 16 vCPUs, summing to 95 min.", "Our DFT code, r²SCAN+rVV10 single point with band energies, 3 runs: from 7 s (46 atoms, 12 k-points, bands at 1 k-point) to 2.6 min (230 atoms, 4 k-points, bands at 14 k-points, cell with vacuum) on 16 vCPUs (Intel Xeon), summing to 2.8 min.", "Our DFT code, HSE06 single point with band energies (46 atoms, 12 k-points, bands at 2 k-points): 1.9 min on 16 vCPUs (AMD EPYC).", "Our DFT code, HSE06 single point (138 atoms, 4 k-points, cell with vacuum): 3.1 h on 32 vCPUs (Intel Xeon).", "Together these used 144 vCPU-hours.", "These runs were for 5 cuts of its faces together."]}}